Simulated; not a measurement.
{"material": "amorphous Si₈₃B₁₇ oxide", "family": "silicate glasses and oxynitrides", "design": {"base": "Si", "second": "B", "second_percent": 17, "third": null, "third_percent": 0, "fourth": null, "fourth_percent": 0, "nitrogen": 0}, "nominal_atomic_percent": {"B": 5.83, "O": 65.69, "Si": 28.47}, "method": "One cell of this glass, which learned potentials quenched from the melt and DFT then relaxed. One cell's values scatter about the glass's. Springs kept the hot anions from pairing. So fast a quench leaves more disorder than a real glass has, and the composition may really crystallise or unmix. VASP then calculated the cells in r²SCAN+rVV10 at one k-point, without spin. A cell counts as relaxed if no force is over 0.15 eV/Å. A learned potential proposes how the ions follow a strain or a field, and directions in which it slides are pinned. That can leave one cell's modulus a fifth too high. The moduli are Voigt's averages, an upper bound. Neighbours are counted within 1.32 times the cation's usual distance to its three nearest anions, and their means are over the cations. The mean bond length averages each kind of bond's median. The formation energy is from the elements' crystals and molecules, whose runs had their own cutoff and k-meshes, with no correction. The electrons' responses are plain r²SCAN's. The spectrum is of independent electrons on a finer mesh, with the empty bands raised by HSE06's shift. Tauc's line is fitted where α is 30,000 to 200,000 per cm, and no gap is given where it ends well below the cells' lowest transitions. The index is at 633 nm, from ε∞ in a finite field, with that spectrum's dispersion.", "check_against_measurements": {"summary": "Against measurements on dense films and bulk glasses of oxides and oxynitrides, this method's mean error, and its root-mean-square error in a change, were: density 1% low and 5% (45 cases); Young's modulus 18% low and 21% (29 cases); index 1% high and 3% (34 cases); dielectric constant κ 3% low and 37% (76 cases); Tauc gap 13% low and 23% (31 cases, and 1 with no value). Over amorphous materials of all sorts, they were 1% high and 2% for 50 bond lengths, and 1% high and 13% for 53 coordination numbers. No formation energy or thermal conductivity was compared.", "properties": {"density": {"bar": "met", "least_change_taken_as_resolved": "12%"}, "Young's modulus": {"bar": "missed, with an error in a change of 21% (23% among films), against a bar of 11% and 64% for predicting no change", "least_change_taken_as_resolved": "26%"}, "refractive index": {"bar": "missed, with an error in a change of 4.1% among films, against a bar of 3.5% and 19% for predicting no change", "least_change_taken_as_resolved": "7%"}, "dielectric constant κ": {"bar": "missed, with an error in a change of 37% (45% among films), against a bar of 15% and 90% for predicting no change", "least_change_taken_as_resolved": "57%"}, "Tauc gap": {"bar": "missed, with an error in a change of 23%, against a bar of 9% and 39% for predicting no change", "least_change_taken_as_resolved": "26%"}, "mean bond length": {"bar": "missed, with an error in a change of 2.7% among films, against a bar of 2% and 22% for predicting no change", "least_change_taken_as_resolved": "4%"}, "mean coordination number": {"bar": "missed, with an error in a change of 13% (15% among films), against a bar of 10% and 69% for predicting no change", "least_change_taken_as_resolved": "17%"}}}, "atoms_in_the_cell": {"B": 6, "O": 67, "Si": 29}, "density_g_per_cm3": 2.218, "youngs_modulus_gpa": 51.157, "mean_coordination": 3.829, "mean_bond_length_angstrom": 1.585, "formation_energy_ev_per_atom": -2.908, "static_dielectric_constant": 3.747, "refractive_index": 1.471, "tauc_gap_ev": 8.543, "bulk_modulus_gpa": 25.203, "shear_modulus_gpa": 22.018, "electronic_dielectric_constant": 2.143, "hse06_gap_between_levels_at_gamma_ev": 7.447, "failures": [], "structure_from_the_learned_potential": {"cubic_cell_side_angstrom": 11.36, "positions_angstrom": {"B": [[2.003, 3.017, 7.297], [6.724, 1.984, 0.306], [7.491, 7.008, 10.341], [10.33, 0.693, 1.659], [1.641, 9.4, 2.282], [1.7, 2.957, 3.006]], "O": [[0.788, 6.112, 1.48], [1.556, 8.072, 9.051], [0.581, 10.271, 10.234], [4.635, 11.277, 3.919], [5.838, 0.922, 8.418], [7.07, 10.636, 2.934], [7.554, 5.643, 10.28], [2.572, 8.888, 1.412], [6.679, 1.32, 4.428], [3.888, 6.767, 2.214], [10.138, 6.811, 2.915], [2.006, 10.469, 3.091], [10.054, 1.866, 2.296], [5.494, 10.103, 10.117], [1.419, 3.548, 1.808], [10.101, 3.517, 9.1], [3.935, 8.87, 3.66], [2.288, 3.536, 6.071], [5.062, 5.118, 10.441], [7.099, 3.827, 4.373], [7.413, 10.041, 0.446], [2.779, 10.59, 5.57], [10.442, 1.481, 7.462], [2.878, 5.731, 9.003], [2.96, 2.82, 3.514], [1.204, 10.306, 7.719], [10.258, 0.968, 10.056], [8.538, 7.775, 9.888], [0.71, 2.507, 3.811], [3.65, 0.496, 9.73], [7.98, 5.347, 2.47], [0.213, 5.878, 8.772], [7.046, 2.526, 6.661], [6.42, 7.68, 10.85], [5.144, 8.995, 1.235], [8.612, 5.981, 4.883], [0.487, 4.296, 10.821], [3.372, 3.201, 9.869], [6.916, 3.327, 0.096], [3.489, 5.148, 4.393], [8.766, 8.59, 5.4], [6.396, 3.582, 8.906], [9.008, 11.139, 6.039], [0.467, 8.71, 2.414], [8.771, 6.986, 7.441], [1.124, 3.621, 8.151], [2.624, 1.887, 7.759], [10.772, 6.795, 5.88], [8.203, 1.719, 8.874], [6.635, 10.229, 5.487], [7.459, 1.31, 1.232], [10.457, 8.879, 8.484], [5.883, 6.252, 3.976], [4.797, 3.003, 5.398], [1.834, 6.728, 6.764], [1.384, 1.495, 10.181], [10.122, 4.219, 3.521], [5.773, 1.284, 10.98], [0.864, 8.886, 5.529], [5.308, 4.5, 2.481], [2.802, 5.136, 0.213], [1.219, 6.782, 4.034], [0.239, 0.096, 5.574], [7.982, 9.428, 7.753], [9.425, 11.038, 1.694], [0.133, 0.527, 0.944], [9.831, 1.983, 4.945]], "Si": [[1.341, 4.773, 0.76], [0.594, 9.366, 8.892], [9.198, 7.097, 5.884], [2.752, 1.781, 9.387], [6.371, 2.672, 5.216], [7.813, 11.115, 1.585], [10.22, 0.826, 6.004], [10.475, 2.655, 3.631], [6.497, 4.404, 10.299], [0.349, 7.101, 2.678], [0.896, 7.279, 5.553], [4.49, 5.724, 3.265], [3.332, 10.336, 4.072], [3.52, 4.791, 10.18], [6.662, 4.951, 3.308], [9.261, 5.572, 3.443], [0.283, 0.437, 10.696], [0.132, 4.324, 9.232], [8.949, 8.278, 8.424], [1.637, 6.592, 8.385], [1.269, 10.332, 6.106], [6.232, 11.164, 4.207], [8.063, 9.846, 6.169], [9.781, 1.939, 8.861], [3.391, 3.589, 4.881], [6.121, 9.202, 11.321], [6.828, 2.196, 8.207], [3.948, 8.374, 2.1], [5.241, 0.312, 9.805]]}}, "structure_relaxed_by_dft": {"cubic_cell_side_angstrom": 11.346, "positions_angstrom": {"B": [[1.993, 3.016, 7.282], [6.721, 1.97, 0.311], [7.492, 6.994, 10.335], [10.326, 0.685, 1.676], [1.626, 9.413, 2.262], [1.696, 2.943, 3.003]], "O": [[0.781, 6.114, 1.475], [1.569, 8.071, 9.039], [0.58, 10.259, 10.24], [4.634, 11.255, 3.895], [5.817, 0.928, 8.385], [7.075, 10.606, 2.943], [7.561, 5.629, 10.279], [2.558, 8.895, 1.391], [6.673, 1.308, 4.435], [3.877, 6.765, 2.189], [10.127, 6.816, 2.931], [2.001, 10.481, 3.071], [10.031, 1.85, 2.32], [5.503, 10.088, 10.089], [1.413, 3.553, 1.815], [10.077, 3.51, 9.09], [3.898, 8.857, 3.648], [2.29, 3.54, 6.059], [5.065, 5.105, 10.442], [7.097, 3.811, 4.331], [7.415, 10.011, 0.447], [2.772, 10.593, 5.559], [10.436, 1.456, 7.479], [2.878, 5.722, 9.0], [2.96, 2.784, 3.51], [1.207, 10.319, 7.722], [10.236, 0.969, 10.077], [8.534, 7.77, 9.88], [0.703, 2.502, 3.813], [3.642, 0.493, 9.726], [7.971, 5.355, 2.445], [0.21, 5.883, 8.761], [7.049, 2.548, 6.65], [6.415, 7.663, 10.845], [5.128, 9.002, 1.225], [8.592, 5.971, 4.879], [0.484, 4.292, 10.805], [3.373, 3.195, 9.847], [6.918, 3.317, 0.114], [3.473, 5.129, 4.352], [8.763, 8.58, 5.396], [6.397, 3.576, 8.907], [8.98, 11.135, 6.032], [0.457, 8.715, 2.403], [8.77, 6.971, 7.438], [1.113, 3.626, 8.134], [2.601, 1.877, 7.747], [10.765, 6.775, 5.864], [8.187, 1.698, 8.863], [6.613, 10.202, 5.489], [7.45, 1.283, 1.237], [10.457, 8.874, 8.468], [5.87, 6.236, 3.955], [4.801, 3.009, 5.386], [1.842, 6.713, 6.756], [1.374, 1.499, 10.17], [10.106, 4.221, 3.511], [5.779, 1.281, 10.948], [0.864, 8.878, 5.545], [5.299, 4.495, 2.44], [2.8, 5.123, 0.22], [1.232, 6.793, 4.022], [0.225, 0.094, 5.564], [7.974, 9.412, 7.749], [9.428, 11.006, 1.696], [0.151, 0.535, 0.966], [9.817, 2.005, 4.971]], "Si": [[1.333, 4.77, 0.762], [0.604, 9.366, 8.891], [9.191, 7.082, 5.879], [2.744, 1.776, 9.375], [6.375, 2.672, 5.202], [7.816, 11.078, 1.591], [10.2, 0.829, 6.01], [10.454, 2.658, 3.642], [6.501, 4.393, 10.303], [0.347, 7.108, 2.671], [0.903, 7.27, 5.548], [4.478, 5.714, 3.233], [3.319, 10.335, 4.058], [3.523, 4.781, 10.175], [6.653, 4.941, 3.275], [9.243, 5.574, 3.436], [0.283, 0.44, 10.702], [0.121, 4.324, 9.216], [8.952, 8.268, 8.418], [1.644, 6.588, 8.378], [1.266, 10.332, 6.108], [6.226, 11.139, 4.205], [8.049, 9.831, 6.166], [9.763, 1.928, 8.868], [3.388, 3.576, 4.865], [6.115, 9.188, 11.302], [6.821, 2.196, 8.191], [3.93, 8.372, 2.081], [5.236, 0.311, 9.779]]}}, "run_times": ["melt and quench on the learned potential PET-MAD-S 1.6 (with VASP's single points, to correct its pressure), 3 runs (99 to 102 atoms): 2,491 to 2,743 s each on 4 vCPUs (Intel Xeon).", "r²SCAN+rVV10 relaxation in VASP, 6 runs (99 to 102 atoms): 306 to 498 s each on 16 vCPUs (AMD EPYC).", "r²SCAN response to a field in VASP, 4 runs (99 to 102 atoms): 847 to 1,536 s each on 16 vCPUs (AMD EPYC).", "r²SCAN+rVV10 force constants in VASP, 4 runs (99 to 102 atoms): 443 to 759 s each on 16 vCPUs (AMD EPYC, Intel Xeon).", "r²SCAN+rVV10 elastic constants in VASP, 6 runs (99 to 102 atoms): 660 to 1,003 s each on 16 vCPUs (AMD EPYC, Intel Xeon).", "HSE06 levels in VASP, 4 runs (99 to 102 atoms): 112 to 170 s each on 16 vCPUs (AMD EPYC).", "r²SCAN optical spectrum in VASP, 4 runs (99 to 102 atoms): 359 to 588 s each on 16 vCPUs (AMD EPYC, Intel Xeon).", "melt and quench on the learned potential PET-MAD-S 1.6, 3 runs (102 atoms): 3,012 to 5,733 s each on 4 vCPUs (AMD EPYC, Intel Xeon).", "r²SCAN response to a field in VASP (again, by damped steps, as the Born charges had missed their sum rule), 3 runs (102 atoms): 1,572 to 2,538 s each on 16 vCPUs (AMD EPYC)."]}